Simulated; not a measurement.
{"formula": "SbSeBr", "space_group": "Pnma", "property": "relaxed structure and formation energy", "method": {"name": "r²SCAN+rVV10", "program": "dft", "known_error": "On crystals of molecules or chains in our tests, it missed measured formation enthalpies by 0.07 eV per atom and volumes by 3% on average. Its competing phases and elements may have used any of our builds. Put on one zero, their energies agreed within 0.13 meV per atom in nine of ten, but about one magnetic run in fifty ended in another state."}, "notes": ["A learned potential took the relaxation's first steps, and DFT finished it. No distortion of lower symmetry was looked for, except any that an order of spins or orbitals brings, so the crystal may be unstable against one.", "The values with spin–orbit coupling rest on a further run, with no atom moved. All the others leave it out.", "The hull is built from a list of measured and predicted phases of these elements, in the same method. Most of those were relaxed by a learned potential and then loosely by DFT, which in a few left the potential's cell as it was.", "The formation energy is relative to rhombohedral Sb, trigonal Se and solid Br₂.", "Our list of phases has no other structure of this formula, so none was compared.", "The gap in r²SCAN+rVV10 is typically 20 to 30% too narrow, by our tests."], "values": {"formation_energy_eV_per_atom": -0.494, "energy_above_hull_meV_per_atom": 0, "cohesive_energy_eV_per_atom": 2.82, "band_gap_eV": 1.53, "gap_is_direct": false, "least_direct_gap_eV": 1.76, "density_g_per_cm3": 5.37, "volume_Å3_per_atom": 28.9, "magnetic_order": "none", "formation_energy_with_spin_orbit_eV_per_atom": -0.484, "band_gap_with_spin_orbit_eV": 1.44, "least_direct_gap_with_spin_orbit_eV": 1.6, "dimensions_of_bonding": 1, "is_polar": false, "nearest_neighbours_Å": {"Sb–Se": 2.63, "Sb–Br": 2.96}, "neighbours": {"Sb": "3 Se (1 at 2.63 and 2 at 2.78 Å) and 2 Br at 2.96 Å", "Se": "3 Sb (1 at 2.63 and 2 at 2.78 Å)", "Br": "2 Sb at 2.96 Å (85° apart)"}, "shortest_distances_of_other_pairs_Å": {"Sb–Sb": 3.96}, "lowest_mixture_of_other_formulas": [{"formula": "Sb2Se3", "space_group": "Pnma", "share_of_atoms": 0.556, "formation_energy_eV_per_atom": -0.289, "structure_is_from": "the Materials Project"}, {"formula": "SbBr3", "space_group": "Pnma", "share_of_atoms": 0.444, "formation_energy_eV_per_atom": -0.663, "structure_is_from": "the Materials Project"}], "energy_above_that_mixture_meV_per_atom": -38}, "measured": ["Measured: band gap 1.84 eV (SbSI type).", "Measured: band gap 1.92 eV (single crystal, photoconductivity spectrum).", "Measured: density 5.57 g/cm³ (298 K, X-ray)."], "structure": {"cell": {"a": 8.437, "b": 4.013, "c": 10.245}, "sites": [["Sb", "4c", 0.1168, 0.25, 0.1359], ["Se", "4c", 0.3254, 0.25, 0.4544], ["Br", "4c", 0.0207, 0.25, 0.6836]], "relaxed_in": "r²SCAN+rVV10", "before_relaxation": {"source": "a calculated one from the Materials Project", "space_group": "Pnma", "cell": {"a": 8.492, "b": 4.041, "c": 10.713}, "sites": [["Sb", "4c", 0.1098, 0.25, 0.1331], ["Se", "4c", 0.324, 0.25, 0.4608], ["Br", "4c", 0.0267, 0.25, 0.6962]]}}, "notes_on_the_results": {"notes": ["Through its 3 Se and 2 Br, Sb shares edges with 4 Sb.", "The strongest bonds, judged by their lengths, form chains, and the shortest contact between those is Se–Br at 3.48 Å.", "No moments survive from a start with parallel spins.", "The band gap is indirect, from a point near k = (0, 0.19, 0) to a point near k = (0.33, 0, 0.33). The least direct gap lies at a point near k = (0.2, 0, 0.23). Here k is in the reciprocal axes of the conventional cell."]}, "run_times": {"relaxation_and_ground_state": ["r²SCAN+rVV10 single point, 2 runs (12 atoms): 5 s (16 k-points) and 11 s (36 k-points, spin-polarised) on 4 vCPUs (Intel Xeon 6975P-C).", "r²SCAN+rVV10 relaxation, 2 runs (12 atoms): 24 s (36 k-points, 10 steps) and 26 s (120 k-points, 2 steps) on 4 vCPUs.", "r²SCAN+rVV10 single point with band energies (12 atoms, 36 k-points, bands at 69 k-points): 10 s on 16 vCPUs (AMD EPYC).", "r²SCAN+rVV10 single point with band energies (12 atoms, 36 k-points, bands at 28 k-points): 25 s on 4 vCPUs (Intel Xeon Platinum 8259CL).", "r²SCAN+rVV10+SOC single point with band energies (12 atoms, 16 k-points, bands at 15 k-points): 17 s on 16 vCPUs (AMD EPYC).", "Together these used 13 vCPU-minutes."]}}